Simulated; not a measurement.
{"formula": "BaAu2Ga5", "space_group": "C2/m", "property": "Bader charges", "method": {"name": "r²SCAN, with Bader's analysis of the density", "program": "our DFT code", "known_error": "In our tests on over 100 crystals, our DFT code's and VASP's mean charges of an element differed by 0.01 e in the median, and by about 0.3 e at most, in perchlorates, where our DFT code's match a calculation with all the electrons."}, "notes": ["A Bader charge is not an oxidation state: in a salt it's usually smaller, and in an alloy it also counts how the atoms share the space.", "Our own script averages the atoms' charges, and gives any maximum of the density on a bond between two like atoms of a non-metal or metalloid to those atoms.", "Electrons between the atoms, as in an electride, count as an atom's unless the density has a maximum there.", "The values leave out spin–orbit coupling."], "structure": {"cell": {"a": 11.099, "b": 7.268, "c": 4.454, "beta": 111.77}, "sites": [["Ba", "2a", 0, 0, 0], ["Au", "4i", 0.2577, 0, 0.7306], ["Ga", "2b", 0, 0.5, 0], ["Ga", "8j", 0.1389, 0.3138, 0.6516]], "relaxed_in": "r²SCAN", "starting_structure": "a calculated one from the Alexandria database"}, "values": {"mean_charges_e": {"Ba": 1.29, "Au": -1.08, "Ga": 0.17}, "mean_basin_volumes_Å3": {"Ba": 25.8, "Au": 25.5, "Ga": 18.0}}, "ground_state": {"method": "r²SCAN", "program": "our DFT code", "energy_above_hull_meV_per_atom": 51, "magnetic_order": "none"}, "run_times": {"this_property": ["Our DFT code, r²SCAN single point with Bader charges (8 atoms, 576 k-points): 16 s on 16 vCPUs (AMD EPYC)."]}}